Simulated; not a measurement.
{"formula": "PbB4O7", "space_group": "Pmn2_1", "property": "relaxed structure and ground state", "method": {"name": "r²SCAN0", "program": "dft", "in_general": "The crystal is relaxed with density functional theory in a plane-wave PAW code, using r²SCAN0, a hybrid of r²SCAN with a quarter of exact exchange, with spin. DFT starts from a learned potential's guess (PET-MAD or PET-OMat) where that lies near the starting structure, and from the starting structure too where the guess goes far. A few collinear magnetic orders are tried wherever a moment survives, and the relaxation keeps the starting symmetry unless such an order lowers it. All this is at 0 K, for perfectly ordered crystals, without zero-point energy, spin–orbit coupling, a Hubbard U or long-range dispersion forces. Here r²SCAN relaxes each crystal first and searches its magnetic orders. r²SCAN0 then relaxes it again on a coarser k-mesh, and its energy is corrected to the usual mesh by the change that r²SCAN shows between the two. In HSE06, where we tested it, that leaves an error of about 2 meV per atom in an insulator, and up to 20 in a metal. Where both functionals give a crystal no moments and a gap of over 0.15 eV, and r²SCAN shows that the coarser mesh displaces its structure, that is corrected in the same way.", "caveats": ["Spin–orbit coupling, which is left out, may narrow this gap. In our tests on 186 insulators with lead, pooled over methods from PBE and r²SCAN to hybrids and G₀W₀, it took 0.3 eV off the gap in the median, and up to 1.4."]}, "values": {"volume_Å3_per_atom": 8.43, "density_g_per_cm3": 5.95, "formation_energy_eV_per_atom": -2.471, "band_gap_eV": 6.72, "least_direct_gap_eV": 7.42, "magnetic_order": "none"}, "structure": {"cell": {"a": 10.8, "b": 4.434, "c": 4.222}, "sites": [["Pb", "2a", 0, 0.1963, 0], ["B", "4b", 0.1223, 0.6744, 0.4894], ["B", "4b", 0.2485, 0.8236, 0.9627], ["O", "2a", 0, 0.7643, 0.3822], ["O", "4b", 0.1369, 0.7306, 0.8212], ["O", "4b", 0.1448, 0.3613, 0.4157], ["O", "4b", 0.2193, 0.8724, 0.3165]], "relaxed_in": "r²SCAN0", "starting_structure": "a measured one from the Crystallography Open Database", "before_relaxation": {"space_group": "Pmn2_1", "cell": {"a": 10.86, "b": 4.463, "c": 4.251}, "sites": [["Pb", "2a", 0, 0.1984, 0], ["B", "4b", 0.1224, 0.675, 0.4932], ["B", "4b", 0.2479, 0.82, 0.9652], ["O", "2a", 0, 0.765, 0.3842], ["O", "4b", 0.1361, 0.73, 0.8252], ["O", "4b", 0.1448, 0.362, 0.4182], ["O", "4b", 0.2195, 0.872, 0.3182]]}}, "measured": ["Measured at 293 K: a = 10.860 Å, b = 4.463 Å and c = 4.251 Å (Corker and Glazer, Acta Crystallographica B, 1996; COD 2101476). The relaxed volume is 1.9% smaller. In the measured cell, the relaxed fractional coordinates put every atom within 0.02 Å of its measured place."], "notes_on_the_results": {"notes": ["Relaxed PbB₄O₇: space group Pmn2_1, 24 atoms in the primitive cell, 8.43 Å³ per atom, 5.95 g/cm³", "Neighbours: Pb has 14 O at 2.46 to 3.14 Å [1 more O at 3.24 Å]. B1 and B2 have 4 O at 1.41 to 1.55 Å. O1 has 2 B at 1.45 Å (131° apart) and 1 Pb at 2.50 Å. O2 has 2 B at 1.41 and 1.43 Å (124° apart) and 2 Pb at 2.65 and 2.89 Å. O3 has 2 B at 1.43 and 1.44 Å (131° apart) and 2 Pb at 2.46 and 3.01 Å. O4 has 3 B (1 at 1.52, 1 at 1.54 and 1 at 1.55 Å). The shortest Pb–B distance is 3.16 Å.", "Formation energy: −2.471 eV per atom, from fcc Pb (space group Fm-3m), α-rhombohedral B (space group R-3m) and O₂ molecules.", "Magnetism: no moments.", "r²SCAN had relaxed the crystal to 8.57 Å³ per atom.", "Band gap (r²SCAN0): 6.72 eV, indirect, from the zone-boundary point k = (0, 0.5, 0) to Γ. The least direct gap is 7.42 eV, at Γ. Spin–orbit coupling, which is left out, may narrow this gap. In our tests on 186 insulators with lead, pooled over methods from PBE and r²SCAN to hybrids and G₀W₀, it took 0.3 eV off the gap in the median, and up to 1.4. On this structure r²SCAN's gap is 4.83 eV, and its least direct gap is 5.50 eV. Here k is in the reciprocal axes of the conventional cell."]}, "run_times": {"this_calculation": ["r²SCAN single point, 4 runs (24 atoms): from 19 s (18 k-points) to 69 s (196 k-points) on 4 vCPUs, summing to 2.4 min.", "r²SCAN relaxation (24 atoms, 60 k-points, 5 steps): 7 s on 16 vCPUs (AMD EPYC).", "r²SCAN0 relaxation (24 atoms, 18 k-points, 6 steps): 42 s on 16 vCPUs (AMD EPYC).", "r²SCAN single point with band energies (24 atoms, 60 k-points, bands at 87 k-points): 18 s on 16 vCPUs (AMD EPYC).", "r²SCAN single point with band energies (24 atoms, 60 k-points, bands at 25 k-points): 30 s on 4 vCPUs (AMD EPYC).", "r²SCAN0 single point with band energies (24 atoms, 36 k-points, bands at 3 k-points): 34 s on 16 vCPUs (AMD EPYC).", "Together these used 38 vCPU-minutes."]}}